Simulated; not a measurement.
{"step": "CHCHCHCHCHCHO* + O* → CHCHCCHCHCHO* + OH*", "face": "Rh(100)", "about": "Part of a network of reactions for the thermal atomic layer deposition of Rh on itself. The slab was cut from the crystal at rev-vdW-DF2's lattice (a = 3.811 Å), and is 7.6 Å thick, with its lowest 60% of atoms held. In rev-vdW-DF2 its surface energy is 14% above that of the lowest face that was tried, (111). In rev-vdW-DF2's tests of this slab with Cl, CO and an adatom, a finer k-mesh than the energies' moved an energy of adsorption by up to 0.01 eV (0.6%), a wider cell (where the site was the same) by 0.007 eV (0.4%), and more held layers by 0.02 eV (1.1%), where the percentages are of those energies' mean size.", "method": "Plane-wave PAW DFT in our DFT code. rev-vdW-DF2 made the structures and vibrations, from starts that learned potentials proposed, and r²SCAN+rVV10, optB88-vdW and RPBE are single points on those structures. optB88-vdW is close kin to rev-vdW-DF2, so their agreement shows little, and RPBE has no dispersion, so it binds large fragments too weakly. A star marks what is adsorbed. Each fragment is alone in its cell on a clean face, where a film that grows is crowded and rough. Energies are electronic, with no zero-point energy unless they say so. The slab is Rh80, with its lowest 48 atoms held, in a cell of 1.16 nm² by 22.5 Å, with a dipole correction. Its k-mesh is 2×2 shifted for structures and 3×3 for energies, which are extrapolated from a Gaussian smearing of 0.2 eV. Each energy had a search for lower electronic states. rev-vdW-DF2's also tested for a magnet, and the other methods have spin only where it found one. Wavenumbers are with the slab held still, so by the reduced mass the stretch of a bond to one of its atoms is too low, by up to about half where that atom is much the lighter. Reactants and products are each at their lowest found, and apart, from runs that aren't among those timed here. Atoms count as bonded within 1.22 times the sum of their covalent radii plus 0.1 Å, and hollows of different stacking aren't told apart.", "search": "The learned potential PET-MAD began 18 scans and 40 guesses with the bonds half made, and refined the lowest, which it also tried at 24 other places. Another learned potential climbed from 32 copies of the lowest tops. DFT tried 3 of the lowest paths, and a lower one may exist. Moves between sites and conformers are taken to be faster than the step. One calculator jumped between all these structures, which is the likely cause of any warning on its trajectory's energy.", "known_errors": ["Against 15 barriers of small molecules on Ru, Rh, Ir and NiAl, derived from measurements (three are those of functionals that match molecular beams, one of them RPBE), the mean absolute error was 0.41 eV (46% of the mean size) in rev-vdW-DF2, 0.50 (55%) in r²SCAN+rVV10, 0.35 (39%) in optB88-vdW and 0.16 (18%) in RPBE. On average rev-vdW-DF2 put the 7 from the gas 0.56 eV (77%) too low, the 5 splittings on the surface 0.29 eV (31%) too low and the 3 recombinations 0.28 eV (22%) too high. In rev-vdW-DF2, 29 differences between them of over 0.2 eV (0.87 on average) were 58% off, and 86% had the right sign. So rev-vdW-DF2 missed our pass mark (0.2 eV and 25%, with differences under 50% off and 85% right in sign). RPBE met it. Trends between faces are barely tested. No measured case had a halogen, a precursor or a large ligand, or was on Mo or a silicide.", "A random 162 steps were searched again on PET-MAD alone, about three times as hard and from another seed. In rev-vdW-DF2 its top was over 0.1 eV lower (about 14% of a typical barrier) in 24, and that much higher in 11. Only 10 of the lower ones were converged saddles that lead to the products, and those were at most 0.5 eV lower.", "As a test of the program alone, VASP made r²SCAN+rVV10 single points on the same structures for 1099 steps of smaller fragments without spin. Its barriers differed from our DFT code's by a mean 0.004 eV (0.6% of their mean size), and by at most 0.03."], "outcome": "The top is a saddle that was converged on DFT's forces, with a negative curvature along its mode. DFT relaxations from its two sides gave the structures before and after it. Those could stop at 0.05 eV/Å, so either may be a shelf and no true minimum.", "top_above_the_reactants_eV": {"rev-vdW-DF2": 1.55, "r²SCAN+rVV10": 1.61, "optB88-vdW": 1.6, "RPBE": 1.54, "range": "0.07 eV, 4% of their mean size (0.06 eV without RPBE)"}, "reaction_energy_eV": {"rev-vdW-DF2": -0.2, "r²SCAN+rVV10": -0.32, "optB88-vdW": -0.09, "RPBE": -0.06, "range": "0.26 eV, 155% of their mean size (0.23 eV without RPBE)", "signs": "agree"}, "rates": {"about": "By transition-state theory, at kT/h over the highest in free energy of the top and the two sides, with no tunnelling, diffusion or count of equivalent paths. Where two fragments meet, a constant is per site, and is to be multiplied by both coverages. The adsorbate's atoms vibrate harmonically on a rigid slab, with imaginary modes and those under 50 cm⁻¹ raised to that, which understates the entropy of what is loosely bound.", "°C": [200, 300, 400], "forward": {"rev-vdW-DF2_zero_point_change_to_the_top_eV": -0.14, "rev-vdW-DF2_prefactor_over_the_top_at_300_°C_per_s": "5.9e+12", "log10_rate_constant_per_s": {"rev-vdW-DF2": [-2.4, 0.3, 2.2], "r²SCAN+rVV10": [-3.0, -0.2, 1.8], "optB88-vdW": [-2.9, -0.1, 1.8], "RPBE": [-2.2, 0.4, 2.3], "range": [0.8, 0.6, 0.5], "range_without_RPBE": [0.6, 0.5, 0.4]}}, "backward": {"rev-vdW-DF2_zero_point_change_to_the_top_eV": -0.09, "rev-vdW-DF2_prefactor_over_the_top_at_300_°C_per_s": "1.0e+13", "log10_rate_constant_per_s": {"rev-vdW-DF2": [-4.6, -1.5, 0.7], "r²SCAN+rVV10": [-6.6, -3.1, -0.7], "optB88-vdW": [-4.1, -1.0, 1.1], "RPBE": [-3.1, -0.2, 1.8], "range": [3.5, 2.9, 2.5], "range_without_RPBE": [2.5, 2.1, 1.8]}}}, "in_rev-vdW-DF2": {"apart": {"CHCHCHCHCHCHO*": "C to 2 Rh; C to 1 Rh (×5); O to 1 Rh", "O*": "O to 4 Rh", "CHCHCCHCHCHO*": "C to 2 Rh (×4); C to 1 Rh (×2); H to 1 Rh; O to 2 Rh", "OH*": "O to 2 Rh"}, "along_the_path": {"before": {"eV_against_the_top_on_the_structures_mesh": -1.44, "parting_C5–H6_Å": 1.11, "forming_H6–O14_Å": 2.93, "bonded": "C to 2 Rh; C to 1 Rh (×5); O to 1 Rh; O to 4 Rh"}, "top": {"eV_against_the_top_on_the_structures_mesh": 0.0, "parting_C5–H6_Å": 1.41, "forming_H6–O14_Å": 1.27, "bonded": "C to 2 Rh (×2); C to 1 Rh (×4); H to 1 Rh; O to 1 Rh; O to 2 Rh"}, "after": {"eV_against_the_top_on_the_structures_mesh": -1.21, "parting_C5–H6_Å": 3.67, "forming_H6–O14_Å": 0.98, "bonded": "C to 2 Rh (×2); C to 1 Rh (×4); O to 1 Rh; O to 3 Rh"}}, "at_the_top": {"bonds_to_the_slab_Å": {"C1–Rh(s)": [1.99, 2.13], "C3–Rh(s)": [2.35], "C5–Rh(s)": [2.12, 2.35], "H6–Rh(s)": [1.97], "C7–Rh(s)": [2.14], "C9–Rh(s)": [2.16], "C11–Rh(s)": [2.3], "O13–Rh(s)": [2.03], "O14–Rh(s)": [2.0, 2.06]}, "own_bonds_Å": {"C1–C3": 1.41, "C3–C5": 1.46, "C5–C7": 1.45, "C7–C9": 1.46, "C9–C11": 1.43, "C11–O13": 1.32}, "bader_charge_e": -1.32, "bader_charges_e": {"C1": -0.22, "C3": -0.06, "C5": -0.29, "C7": -0.07, "C9": -0.09, "C11": 0.62, "O13": -1.02, "O14": -0.85}, "work_function_eV": {"clean": 5.37, "with_it": 4.91}, "d_band_centre_of_the_bonded_atoms_when_clean_eV": -1.69, "largest_move_of_a_slab_atom_Å": 0.16, "wavenumbers_cm-1": "1638i 85 123 140 221 249 277 291 341 368 386 416 441 448 474 493 514 568 688 734 778 808 845 865 961 980 1094 1120 1131 1180 1218 1233 1268 1338 1368 1388 1406 2914 2960 2976 2991 3048", "structure_Å": "C1 0.00 0.00 1.64; H2 0.00 -0.91 2.26; C3 0.72 1.13 2.10; H4 1.44 0.96 2.92; C5 0.46 2.52 1.78; H6 -0.68 3.36 1.90; C7 1.53 3.45 2.08; H8 2.44 3.04 2.54; C9 1.38 4.90 2.15; H10 0.43 5.31 2.52; C11 2.51 5.77 2.15; H12 2.35 6.82 2.45; O13 3.76 5.37 2.05; O14 -1.57 4.18 1.51; Rh(s) -1.21 0.06 0.05; Rh(s) 1.53 0.09 0.16; Rh(s) -1.19 2.71 0.12; Rh(s) 1.63 2.82 0.03; Rh(s) 1.51 5.53 0.09; Rh(s) 4.24 5.50 0.08; Rh(s) -1.19 5.52 0.08"}}, "run_times": ["a search for a fragment's poses with the learned potential PET-MAD (93 atoms): 685 s on 16 vCPUs (AMD EPYC).", "a search for a step's saddles with the learned potential PET-MAD (94 atoms): 2,094 s on 16 vCPUs (AMD EPYC).", "rev-vdW-DF2 search for a saddle and its ends in our DFT code, with the learned potential PET-MAD choosing the steps (94 atoms): 2,797 s on 16 vCPUs (Intel Xeon).", "rev-vdW-DF2 relaxation of a slab in our DFT code (80 atoms): 67 s on 16 vCPUs (Intel Xeon).", "rev-vdW-DF2 single point on a slab in our DFT code, with a search for lower electronic states, 3 runs (80 to 94 atoms): 26 to 749 s each on 16 vCPUs (AMD EPYC, Intel Xeon).", "r²SCAN+rVV10 single point on a slab in our DFT code, with a search for lower electronic states, 2 runs (80 to 94 atoms): 309 to 462 s each on 16 vCPUs (Intel Xeon).", "optB88-vdW single point on a slab in our DFT code, with a search for lower electronic states, 2 runs (80 to 94 atoms): 58 to 98 s each on 16 vCPUs (AMD EPYC, Intel Xeon).", "RPBE single point on a slab in our DFT code, with a search for lower electronic states, 2 runs (80 to 94 atoms): 41 to 51 s each on 16 vCPUs (AMD EPYC, Intel Xeon).", "searches for saddles and their ends with a learned potential, and not DFT (94 atoms): 15 s on one shared H100.", "rev-vdW-DF2 force constants of an adsorbate by finite differences in our DFT code, 3 runs (94 atoms): 507 to 1,350 s each on 16 vCPUs (AMD EPYC, Intel Xeon)."]}